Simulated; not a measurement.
{"material": "amorphous As₄₅S₅₅", "family": "infrared chalcogenide glasses", "design": {"base": "S", "second": "As", "second_percent": 45, "third": null, "third_percent": 0, "fourth": null, "fourth_percent": 0}, "nominal_atomic_percent": {"As": 45.0, "S": 55.0}, "method": "One cell of this glass, which learned potentials quenched from the melt and DFT then relaxed. One cell's values scatter about the glass's. The melts were cooled under a load, which was chosen to bring six trial glasses near their measured densities. So fast a quench leaves more disorder than a real glass has, and the composition may really crystallise or unmix. VASP then calculated the cells in r²SCAN+rVV10 at one k-point, without spin. A cell counts as relaxed if no force is over 0.15 eV/Å. A learned potential proposes how the ions follow a strain or a field, and directions in which it slides are pinned. That can leave one cell's modulus a fifth too high. The moduli are Voigt's averages, an upper bound. Neighbours are counted within 0.4 Å of the sum of their covalent radii but not across four-membered rings, and their means are over the atoms. The mean bond length averages each kind of bond's median. The formation energy is from the elements' crystals and molecules, whose runs had their own cutoff and k-meshes, with no correction. The electrons' responses are plain r²SCAN's. The spectrum is of independent electrons on a finer mesh, with the empty bands raised by HSE06's shift. Tauc's line is fitted where α is 100,000 to 400,000 per cm. The index is at 1550 nm, from that spectrum alone. The index leaves out the defects' absorption, below the Tauc gap or under 0.25 eV in r²SCAN. A nearly gapless cell's index can be a fifth from the others'.", "check_against_measurements": {"summary": "Against measurements on chalcogenide films and glasses, this method's mean error, and its root-mean-square error in a change, were: density 3% low and 4% (32 cases, and 1 with no value); Young's modulus 14% low and 20% (32 cases); index 7% high and 11% (18 cases); dielectric constant κ 4% high and 24% (8 cases, and 2 with no value); Tauc gap 22% low and 29% (27 cases). Over amorphous materials of all sorts, they were 1% high and 2% for 50 bond lengths, and 1% high and 13% for 53 coordination numbers. Between like materials the Tauc gap did no better than predicting no change. There were too few cases to judge dielectric constant κ. No formation energy or thermal conductivity was compared.", "properties": {"density": {"bar": "met", "least_change_taken_as_resolved": "10%"}, "Young's modulus": {"bar": "missed, with an error in a change of 20%, against a bar of 13% and 44% for predicting no change", "least_change_taken_as_resolved": "22%"}, "refractive index": {"bar": "missed, with an error in a change of 11%, against a bar of 3.5% and 22% for predicting no change", "least_change_taken_as_resolved": "13%"}, "mean bond length": {"bar": "missed, with an error in a change of 2.7% among films, against a bar of 2% and 22% for predicting no change", "least_change_taken_as_resolved": "4%"}, "mean coordination number": {"bar": "missed, with an error in a change of 13% (15% among films), against a bar of 10% and 69% for predicting no change", "least_change_taken_as_resolved": "17%"}}, "failed": {"Tauc gap, between like materials": "an error in a change of 29%, against a bar of 9% and 24% for predicting no change"}}, "atoms_in_the_cell": {"As": 46, "S": 56}, "density_g_per_cm3": 3.179, "youngs_modulus_gpa": 15.857, "mean_coordination": 2.431, "mean_bond_length_angstrom": 2.3, "formation_energy_ev_per_atom": -0.05, "static_dielectric_constant": 13.655, "refractive_index": 2.507, "tauc_gap_ev": 1.882, "bulk_modulus_gpa": 13.578, "shear_modulus_gpa": 6.074, "electronic_dielectric_constant": 6.827, "hse06_gap_between_levels_at_gamma_ev": 0.701, "failures": [], "structure_from_the_learned_potential": {"cubic_cell_side_angstrom": 14.034, "positions_angstrom": {"As": [[11.294, 5.516, 9.01], [6.189, 8.69, 3.915], [1.718, 4.12, 8.673], [4.597, 1.506, 1.23], [5.323, 0.303, 8.776], [9.381, 0.979, 3.532], [1.948, 9.297, 9.601], [10.129, 10.799, 8.208], [13.067, 5.779, 4.061], [6.812, 11.344, 0.069], [6.503, 6.547, 10.74], [5.769, 6.62, 7.197], [12.604, 9.683, 1.131], [1.847, 7.585, 6.207], [2.513, 11.441, 11.904], [0.498, 4.942, 0.53], [4.108, 5.913, 4.398], [7.012, 4.828, 3.702], [13.293, 3.82, 11.158], [12.544, 4.385, 2.001], [9.115, 11.834, 11.901], [4.203, 11.586, 3.063], [4.514, 1.474, 10.843], [7.524, 12.492, 4.322], [3.518, 13.358, 4.757], [10.025, 7.989, 13.182], [2.329, 4.039, 2.024], [9.614, 7.197, 9.792], [13.067, 9.314, 4.478], [9.858, 5.44, 5.765], [0.457, 13.239, 3.769], [5.291, 13.851, 12.613], [13.197, 9.31, 6.994], [13.276, 0.856, 1.658], [8.355, 4.626, 0.689], [6.681, 9.217, 8.727], [1.798, 0.548, 8.713], [10.091, 0.085, 6.85], [7.666, 9.223, 1.224], [6.166, 12.28, 9.859], [0.121, 11.568, 0.368], [3.137, 6.403, 10.696], [13.436, 8.006, 13.534], [12.506, 1.716, 12.396], [11.355, 13.627, 9.926], [5.478, 5.062, 12.542]], "S": [[2.482, 4.241, 10.818], [0.762, 7.124, 1.06], [1.148, 7.506, 10.789], [2.208, 5.435, 5.56], [13.503, 2.646, 3.071], [13.243, 14.005, 11.102], [11.88, 11.453, 9.502], [6.117, 12.695, 2.482], [3.498, 13.176, 8.197], [8.109, 13.279, 10.35], [2.229, 0.6, 3.382], [3.441, 5.994, 2.255], [3.768, 9.818, 10.893], [8.572, 5.808, 11.229], [8.379, 3.798, 5.184], [2.372, 0.838, 10.887], [6.069, 5.228, 8.933], [8.538, 12.766, 13.876], [6.66, 6.084, 0.1], [4.996, 3.886, 4.646], [11.663, 6.663, 13.969], [3.704, 6.459, 12.87], [3.47, 3.209, 0.247], [10.922, 8.475, 11.151], [9.636, 4.531, 7.843], [7.563, 0.63, 4.976], [8.185, 9.708, 3.37], [11.081, 1.008, 5.081], [0.987, 11.471, 2.459], [11.716, 7.57, 3.912], [10.453, 11.888, 6.253], [9.104, 6.001, 2.19], [9.372, 12.784, 3.082], [4.846, 10.297, 4.813], [11.08, 4.064, 10.715], [11.036, 8.844, 7.428], [13.893, 7.158, 7.172], [7.591, 8.015, 7.007], [10.663, 10.04, 0.05], [1.146, 8.603, 4.272], [3.588, 13.805, 0.047], [13.818, 3.045, 9.095], [7.56, 10.222, 12.11], [4.638, 8.391, 8.062], [11.214, 0.621, 1.212], [2.812, 2.353, 7.77], [0.781, 11.032, 10.481], [1.692, 12.266, 5.508], [1.823, 10.209, 13.686], [5.485, 8.798, 1.774], [7.102, 3.263, 2.103], [11.847, 4.423, 5.403], [6.583, 11.29, 7.83], [0.223, 1.691, 13.762], [6.332, 1.438, 13.781], [12.01, 0.538, 7.991]]}}, "structure_relaxed_by_dft": {"cubic_cell_side_angstrom": 13.99, "positions_angstrom": {"As": [[11.283, 5.634, 8.96], [5.971, 8.652, 3.855], [1.939, 4.193, 8.732], [4.488, 1.428, 1.296], [5.414, 0.276, 8.683], [9.397, 0.867, 3.622], [2.007, 9.224, 9.669], [10.119, 10.814, 8.399], [12.749, 5.844, 3.919], [6.766, 11.312, 0.117], [6.554, 6.567, 10.825], [5.763, 6.439, 7.233], [12.653, 9.772, 1.065], [1.725, 7.584, 5.952], [2.629, 11.283, 12.015], [0.664, 5.034, 0.201], [3.953, 5.855, 4.454], [6.87, 4.592, 3.762], [13.345, 3.915, 11.045], [12.035, 4.533, 1.813], [9.122, 11.744, 11.888], [4.117, 11.609, 2.874], [4.578, 1.41, 10.815], [7.509, 12.348, 4.321], [3.548, 13.423, 4.598], [9.985, 8.159, 13.063], [2.225, 4.137, 1.945], [9.611, 7.314, 9.751], [12.828, 9.384, 4.389], [9.664, 5.423, 5.795], [0.436, 13.468, 3.72], [5.205, 13.728, 12.623], [13.119, 9.421, 6.908], [13.245, 0.89, 1.564], [8.391, 4.003, 0.663], [6.576, 9.148, 8.605], [1.896, 0.605, 8.608], [9.848, 0.16, 7.069], [7.7, 9.247, 1.261], [6.215, 12.193, 9.753], [0.201, 11.628, 0.303], [3.309, 6.331, 10.847], [13.387, 8.164, 13.297], [12.538, 1.817, 12.302], [11.344, 13.582, 10.143], [5.709, 4.998, 12.657]], "S": [[2.606, 4.18, 10.926], [0.801, 7.129, 0.806], [1.286, 7.335, 10.829], [1.959, 5.365, 5.412], [12.454, 2.645, 2.91], [13.344, 0.098, 11.067], [12.007, 11.507, 9.464], [6.165, 12.578, 2.397], [3.556, 13.161, 8.062], [8.204, 13.137, 10.189], [2.246, 0.795, 3.268], [3.407, 6.034, 2.28], [3.854, 9.691, 10.904], [8.674, 5.943, 11.272], [8.172, 3.713, 5.382], [2.439, 0.778, 10.8], [6.123, 5.167, 9.072], [8.451, 12.786, 13.8], [7.043, 5.832, 0.314], [4.885, 3.794, 4.571], [11.641, 6.794, 13.772], [3.92, 6.365, 13.055], [3.481, 3.238, 0.305], [10.905, 8.692, 11.06], [9.568, 4.6, 7.896], [7.518, 0.591, 4.883], [8.055, 9.582, 3.481], [10.92, 1.034, 5.308], [0.92, 11.633, 2.473], [11.419, 7.652, 3.88], [10.317, 11.958, 6.465], [9.765, 5.101, 2.091], [9.42, 12.591, 3.176], [4.63, 10.287, 4.67], [11.132, 4.153, 10.641], [10.993, 8.904, 7.453], [13.842, 7.277, 7.134], [7.51, 7.904, 6.91], [10.637, 10.126, 0.142], [0.868, 8.571, 4.029], [3.452, 13.772, 0.069], [13.933, 3.14, 8.997], [7.557, 10.16, 12.041], [4.55, 8.219, 7.973], [11.59, 13.784, 0.851], [2.992, 2.442, 7.765], [0.853, 10.921, 10.656], [1.7, 12.464, 5.44], [1.921, 10.114, 13.83], [5.483, 8.731, 1.639], [7.101, 2.946, 2.223], [11.719, 4.537, 5.438], [6.525, 11.198, 7.7], [0.254, 1.918, 13.734], [6.234, 1.356, 13.83], [11.708, 0.758, 8.255]]}}, "run_times": ["melt and quench on a learned NEP in LAMMPS, and an anneal on PET-MAD-S 1.6, 6 runs (98 to 102 atoms): 1,217 to 1,537 s each on 4 vCPUs (AMD EPYC).", "r²SCAN+rVV10 relaxation in VASP, 6 runs (98 to 102 atoms): 311 to 1,939 s each on 16 vCPUs (AMD EPYC, Intel Xeon).", "r²SCAN response to a field in VASP, 4 runs (98 to 102 atoms): 1,039 to 4,708 s each on 16 vCPUs (AMD EPYC, Intel Xeon).", "r²SCAN+rVV10 force constants in VASP, 4 runs (98 to 102 atoms): 478 to 748 s each on 16 vCPUs (AMD EPYC, Intel Xeon).", "r²SCAN+rVV10 elastic constants in VASP, 5 runs (98 to 102 atoms): 613 to 1,278 s each on 16 vCPUs (Intel Xeon).", "HSE06 levels in VASP, 4 runs (98 to 102 atoms): 133 to 203 s each on 16 vCPUs (AMD EPYC, Intel Xeon).", "r²SCAN optical spectrum in VASP, 4 runs (98 to 102 atoms): 396 to 467 s each on 16 vCPUs (Intel Xeon).", "r²SCAN+rVV10 elastic constants in VASP, with no result: 1,058 s on 16 vCPUs (AMD EPYC)."]}